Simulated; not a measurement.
{"material": "amorphous Si₅₅K₂₃Mg₂₂ oxide", "nominal_atomic_percent": {"K": 9.45, "Mg": 9.03, "O": 58.93, "Si": 22.59}, "how_its_cells_were_made": "The learned potential PET-MAD-S 1.6 cooled 6 melts of about 101 atoms (starting temperature 3800 to 4300 K) at 84 to 94 K/ps, with its pressure corrected to DFT's, to 45% of their starting temperature, and then to 300 K in a few ps. VASP, in r²SCAN+rVV10 without spin, then relaxed each glass's atoms and volume at 0 K. Springs kept the hot anions from pairing. So fast a quench leaves more disorder than a real glass has, and the composition may really crystallise or unmix.", "cell": "Number 5 of 6. One cell's values scatter about the glass's.", "atoms_in_the_cell": {"K": 10, "Mg": 9, "O": 60, "Si": 23}, "structure": {"method": "A learned potential's quench, last relaxed in r²SCAN+rVV10 by our DFT code.", "cubic_cell_side_angstrom": 11.364, "positions_angstrom": {"K": [[8.34, 6.15, 8.12], [4.16, 1.25, 3.5], [3.14, 6.19, 3.08], [10.16, 8.83, 1.42], [0.4, 7.63, 9.14], [10.95, 0.86, 9.52], [8.01, 5.09, 0.66], [11.04, 5.7, 3.12], [3.6, 0.12, 10.43], [2.89, 4.01, 0.25]], "Mg": [[0.66, 8.56, 4.35], [2.11, 1.46, 6.83], [5.06, 6.48, 6.16], [8.21, 0.84, 6.14], [1.35, 3.99, 8.2], [8.93, 10.8, 3.78], [5.32, 6.16, 9.69], [5.05, 2.05, 7.16], [7.03, 0.08, 8.66]], "O": [[9.09, 2.55, 2.19], [9.88, 3.77, 8.79], [6.52, 6.08, 3.16], [5.48, 8.94, 11.12], [1.22, 8.3, 2.43], [0.8, 3.78, 10.03], [1.29, 6.86, 5.04], [1.14, 0.04, 7.7], [4.04, 6.69, 11.1], [0.0, 1.51, 1.16], [0.82, 10.1, 5.4], [6.49, 0.34, 0.19], [4.32, 7.78, 4.95], [5.37, 8.53, 2.72], [8.56, 1.29, 8.28], [4.59, 9.72, 7.41], [5.19, 10.3, 4.83], [3.82, 0.66, 6.36], [8.09, 1.25, 4.26], [8.91, 7.93, 6.37], [3.06, 9.07, 0.66], [1.1, 5.74, 7.52], [6.68, 5.6, 5.82], [9.18, 2.93, 6.47], [4.93, 7.14, 8.01], [7.59, 8.28, 4.03], [1.56, 4.07, 2.77], [8.57, 10.37, 5.65], [1.57, 10.86, 1.6], [3.22, 9.72, 3.29], [2.57, 7.85, 7.19], [7.4, 7.7, 1.33], [5.08, 4.29, 9.58], [2.38, 3.02, 5.08], [10.28, 5.71, 10.61], [7.84, 9.73, 8.15], [7.98, 9.6, 11.03], [10.16, 8.23, 3.96], [3.08, 3.14, 7.52], [0.47, 2.67, 7.11], [1.4, 1.41, 3.37], [10.41, 9.86, 7.46], [4.93, 3.34, 5.71], [5.64, 1.66, 9.03], [10.53, 0.76, 6.0], [7.57, 3.83, 3.88], [11.13, 3.07, 4.6], [9.08, 0.61, 0.26], [3.28, 5.44, 6.05], [7.05, 7.01, 10.23], [8.83, 6.03, 4.46], [4.38, 1.9, 0.74], [3.41, 8.76, 9.52], [7.34, 3.59, 8.51], [9.85, 3.13, 11.2], [10.65, 11.06, 2.94], [6.73, 2.89, 11.1], [6.28, 0.39, 6.78], [7.93, 10.48, 2.16], [6.53, 2.07, 2.25]], "Si": [[6.98, 8.29, 11.18], [3.46, 3.79, 6.06], [3.99, 8.27, 11.0], [6.13, 3.11, 9.58], [10.63, 4.22, 10.22], [8.86, 9.5, 6.96], [8.74, 2.88, 8.09], [0.5, 0.49, 2.36], [2.24, 9.43, 2.02], [1.26, 2.98, 3.86], [3.89, 8.37, 7.99], [4.51, 9.04, 4.03], [8.93, 7.66, 4.75], [10.71, 2.4, 6.03], [7.34, 5.32, 4.42], [4.96, 10.89, 6.33], [5.95, 1.82, 0.74], [1.96, 6.5, 6.42], [9.82, 1.93, 0.9], [7.85, 10.93, 0.67], [0.12, 10.8, 6.61], [6.72, 7.68, 2.81], [7.81, 2.39, 3.2]]}}, "density": {"method": "The volume that VASP's r²SCAN+rVV10 gave after the learned potential's quench.", "known_error": "It was 4% from the measured density (root mean square) in 45 oxide glasses and dense films.", "g_per_cm3": 2.51}, "thermal_conductivity": {"method": "Calculated by the harmonic theory of Allen and Feldman, in r²SCAN+rVV10 without spin, by our plane-wave PAW DFT code. That relaxed the cell's atoms again at its volume, to 0.003 eV/Å, and found its force constants by perturbation theory, at 500 eV and Γ. They were interpolated to 4×4×4 wavevectors, with the long-ranged forces of the Born charges. A mode's diffusivity sums its couplings to the others by the heat flux, and we gave that sum's delta function a Gaussian's standard deviation of 1.3 meV, which is four spacings of the lower half of the modes. The modes have Bose–Einstein statistics, and the structure is frozen at every temperature. Anharmonicity, the long free paths of sound waves, any electrons' heat and a film's interfaces are left out.", "known_error": "It usually reads low, and it failed its check on films. For about 55 bulk oxide glasses at room temperature, it gave a median 0.8 of the measured value, and 0.65 to 1.1 for eight in ten. About a quarter of those were measured as diffusivities, which we multiplied by our own heat capacities. For 19 oxide and nitride films the median was 0.8 too, but that range was 0.5 to 1.6, and it predicted the changes between one laboratory's films no better than assuming none. In–Zn and In–Ga–Zn oxides read 0.45 to 0.75, and no oxide of Hf or Zr could be checked. Other temperatures are nearly unchecked, and the cold values can be much lower still, as Si₃N₄'s was at 100 K.", "at_300_k_w_per_m_k": 0.754, "along_x_y_and_z_at_300_k_w_per_m_k": [0.684, 0.838, 0.741], "by_temperature_w_per_m_k": {"100 K": 0.408, "150 K": 0.546, "200 K": 0.639, "250 K": 0.705, "300 K": 0.754, "400 K": 0.82, "500 K": 0.862, "600 K": 0.889}}, "dielectric_response": {"method": "Perturbation theory in r²SCAN+rVV10 by our DFT code, on a shifted 2×2×2 mesh, with the ions' part from the harmonic modes at Γ. One soft mode can dominate that part in a cell.", "known_error": "These weren't themselves checked against measurements. In 356 oxide cells both constants were a median 2% above those of a method in VASP, whose static constant erred by about 25% against measured oxides. That one was 1.6 to 1.8 times too high for five of nine films with much La or Zr, and only 0.4 to 0.6 of the four highest measured constants, those of Nb₂O₅, SrTa₂O₆, LaLuO₃ and a bismuth borate.", "electronic_dielectric_constant": 2.34, "static_dielectric_constant": 6.78, "mean_born_charges_e": {"K": 1.18, "Mg": 1.94, "O": -1.64, "Si": 3.02}}, "run_times": ["r²SCAN+rVV10 relaxation, perturbation theory with a field and Allen–Feldman sums in our DFT code (102 atoms): 562 s on 16 vCPUs (AMD EPYC)."]}